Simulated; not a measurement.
{"formula": "Pd(NO3)2", "space_group": "P2_1/c", "property": "phonon spectrum", "method": {"name": "harmonic phonons by finite displacements in r²SCAN+rVV10", "program": "The DFT code for the forces and phonopy 4.13 for the interpolation, with our own scripts for the force constants and sums", "known_error": "In our tests of r²SCAN on insulators without moments, the highest optical frequency at Γ, without any longitudinal shift, was typically 1.3% from the measured one (91 crystals) and the entropy at 298 K 1.2% (62), with nine in ten within about 6 and 4%, but one soft polar mode was 30% too low."}, "notes": ["The force constants are from frozen waves at 12 distinct wavevectors, on a superlattice that is at least 11 Å across.", "The LO–TO splitting is from Born charges and ε∞ found by perturbation theory with r²SCAN.", "The optical frequencies at Γ are without the shift of the longitudinal modes.", "The sums over the modes are given whether or not the crystal survives to each temperature, and leave out anharmonicity and thermal expansion.", "An instability between the calculated wavevectors could be missed, as could a weak one to a uniform strain.", "The Debye temperature is that of a Debye spectrum with the same mean frequency, and can lie far from the usual one, which rests on the sound waves.", "The dispersion's lines are in the reciprocal axes of the conventional cell, and run from Γ up to the wave that doubles the primitive cell. A point with * is interpolated, which is least sure for the lowest branches, and can make a real mode imaginary. At ζ = 0 the longitudinal modes have their shift for that direction.", "Wavevectors q are in the reciprocal axes of the conventional cell.", "The remaining notes are on the crystal's structure and ground state.", "In our tests on compounds of Rh, Ir, Pd, Pt or Au with oxygen or a halogen, the gap in r²SCAN+rVV10 was typically 30 to 50% narrower than HSE06's, which may itself be too wide."], "caution": "Some of these results are doubtful; see the notes after them.", "structure": {"cell": {"a": 4.61, "b": 5.93, "c": 8.138, "beta": 108.53}, "sites": [["Pd", "2a", 0, 0, 0], ["N", "4e", 0.2939, 0.1848, 0.328], ["O", "4e", 0.031, 0.1935, 0.2099], ["O", "4e", 0.3315, 0.1919, 0.9614], ["O", "4e", 0.5015, 0.0684, 0.3171]], "relaxed_in": "r²SCAN+rVV10", "starting_structure": "a calculated one from the Materials Project"}, "values": {"has_imaginary_modes": false, "highest_frequency_cm-1": 1575, "optical_frequencies_at_gamma_cm-1": [75, 116, 120, 122, 125, 129, 141, 161, 165, 171, 186, 215, 220, 226, 236, 244, 245, 254, 269, 276, 289, 328, 339, 346, 362, 406, 437, 744, 749, 749, 752, 752, 754, 766, 769, 770, 778, 795, 797, 1032, 1034, 1036, 1037, 1190, 1222, 1225, 1324, 1522, 1541, 1544, 1550], "highest_longitudinal_frequency_at_gamma_cm-1": 1572, "frequencies_at_zone_boundary_cm-1": {"q = (0, 0, 1/2)": [40, 40, 74, 74, 100, 100, 116, 116, 142, 142, 158, 158, 164, 164, 226, 226, 232, 232, 247, 247, 265, 265, 281, 281, 328, 328, 390, 390, 401, 401, 749, 749, 750, 750, 752, 752, 768, 768, 777, 777, 792, 792, 1036, 1036, 1037, 1037, 1224, 1224, 1320, 1320, 1531, 1531, 1548, 1548], "q = (0, 1/2, 1/2)": [43, 43, 60, 60, 103, 103, 135, 135, 137, 137, 152, 152, 177, 177, 223, 223, 241, 241, 243, 243, 261, 261, 271, 271, 340, 340, 354, 354, 422, 422, 748, 748, 751, 751, 751, 751, 770, 770, 772, 772, 795, 795, 1035, 1035, 1036, 1036, 1203, 1203, 1299, 1299, 1540, 1540, 1553, 1553], "q = (1/2, 0, 0)": [50, 64, 73, 83, 88, 91, 123, 124, 138, 143, 148, 155, 168, 178, 208, 223, 226, 232, 239, 243, 248, 275, 285, 294, 332, 345, 347, 362, 406, 439, 741, 750, 750, 751, 752, 752, 766, 770, 771, 779, 793, 798, 1034, 1038, 1038, 1041, 1204, 1217, 1223, 1291, 1545, 1557, 1559, 1575], "q = (0, 1/2, 0)": [50, 50, 85, 85, 97, 97, 116, 116, 129, 129, 159, 159, 180, 180, 216, 216, 233, 233, 241, 241, 264, 264, 284, 284, 329, 329, 383, 383, 407, 407, 749, 749, 751, 751, 752, 752, 767, 767, 778, 778, 792, 792, 1033, 1033, 1036, 1036, 1206, 1206, 1291, 1291, 1542, 1542, 1550, 1550], "q = (1/2, 1/2, 0)": [59, 59, 88, 88, 94, 94, 124, 124, 130, 130, 145, 145, 161, 161, 218, 218, 223, 223, 244, 244, 271, 271, 296, 296, 331, 331, 379, 379, 406, 406, 749, 749, 750, 750, 752, 752, 767, 767, 776, 776, 794, 794, 1036, 1036, 1039, 1039, 1212, 1212, 1266, 1266, 1552, 1552, 1558, 1558], "q = (1/2, 0, 1/2)": [64, 64, 76, 76, 91, 91, 109, 109, 141, 141, 148, 148, 173, 173, 217, 217, 220, 220, 255, 255, 263, 263, 289, 289, 331, 331, 386, 386, 401, 401, 750, 750, 751, 751, 752, 752, 766, 766, 777, 777, 792, 792, 1034, 1034, 1040, 1040, 1219, 1219, 1254, 1254, 1557, 1557, 1559, 1559], "q = (1/2, 1/2, 1/2)": [64, 64, 80, 80, 121, 121, 122, 122, 130, 130, 136, 136, 161, 161, 220, 220, 224, 224, 248, 248, 277, 277, 278, 278, 341, 341, 352, 352, 422, 422, 746, 746, 750, 750, 752, 752, 770, 770, 772, 772, 796, 796, 1036, 1036, 1037, 1037, 1212, 1212, 1265, 1265, 1550, 1550, 1560, 1560]}, "dispersion_cm-1": {"(ζ, 0, 0)": {"ζ = 0": [0, 0, 0, 75, 116, 120, 122, 125, 129, 141, 161, 165, 171, 186, 215, 221, 225, 236, 244, 245, 254, 269, 276, 289, 328, 342, 346, 362, 405, 438, 744, 749, 749, 752, 752, 754, 765, 769, 770, 778, 795, 797, 1034, 1037, 1037, 1041, 1206, 1222, 1225, 1324, 1541, 1544, 1550, 1571], "ζ = 1/4*": [34, 39, 48, 78, 102, 107, 123, 126, 131, 134, 160, 160, 168, 181, 214, 221, 224, 234, 242, 246, 248, 270, 282, 294, 330, 346, 346, 362, 406, 439, 742, 749, 750, 751, 752, 754, 765, 769, 771, 778, 794, 798, 1034, 1037, 1038, 1041, 1209, 1218, 1222, 1307, 1543, 1552, 1554, 1572], "ζ = 1/2": [50, 64, 73, 83, 88, 91, 123, 124, 138, 143, 148, 155, 168, 178, 208, 223, 226, 232, 239, 243, 248, 275, 285, 294, 332, 345, 347, 362, 406, 439, 741, 750, 750, 751, 752, 752, 766, 770, 771, 779, 793, 798, 1034, 1038, 1038, 1041, 1204, 1217, 1223, 1291, 1545, 1557, 1559, 1575]}, "(0, ζ, 0)": {"ζ = 0": [0, 0, 0, 75, 117, 119, 122, 125, 129, 141, 161, 165, 171, 186, 215, 220, 225, 235, 245, 245, 254, 269, 276, 289, 339, 346, 349, 362, 406, 437, 744, 749, 751, 752, 752, 754, 765, 769, 770, 778, 795, 798, 1032, 1034, 1037, 1037, 1190, 1225, 1271, 1324, 1522, 1541, 1550, 1562], "ζ = 1/4*": [26, 45, 51, 68, 113, 113, 120, 125, 130, 134, 157, 167, 168, 187, 215, 219, 230, 234, 238, 248, 256, 272, 275, 289, 329, 339, 363, 380, 400, 429, 745, 750, 751, 752, 752, 753, 766, 769, 772, 779, 793, 796, 1032, 1034, 1037, 1037, 1195, 1219, 1276, 1312, 1530, 1543, 1548, 1559], "ζ = 1/2": [50, 50, 85, 85, 97, 97, 116, 116, 129, 129, 159, 159, 180, 180, 216, 216, 233, 233, 241, 241, 264, 264, 284, 284, 329, 329, 383, 383, 407, 407, 749, 749, 751, 751, 752, 752, 767, 767, 778, 778, 792, 792, 1033, 1033, 1036, 1036, 1206, 1206, 1291, 1291, 1542, 1542, 1550, 1550]}, "(0, 0, ζ)": {"ζ = 0": [0, 0, 0, 75, 116, 120, 122, 125, 129, 141, 161, 165, 171, 186, 215, 223, 225, 241, 244, 245, 254, 269, 276, 289, 328, 346, 349, 362, 405, 441, 744, 749, 750, 752, 752, 754, 765, 769, 770, 778, 795, 797, 1034, 1037, 1037, 1037, 1222, 1225, 1317, 1324, 1522, 1541, 1544, 1550], "ζ = 1/4*": [18, 33, 52, 67, 102, 111, 125, 128, 134, 141, 158, 161, 163, 177, 221, 224, 227, 237, 248, 249, 260, 263, 274, 292, 323, 339, 367, 373, 402, 429, 746, 749, 750, 752, 752, 753, 767, 768, 771, 778, 794, 795, 1034, 1036, 1037, 1037, 1222, 1225, 1318, 1323, 1525, 1538, 1545, 1550], "ζ = 1/2": [40, 40, 74, 74, 100, 100, 116, 116, 142, 142, 158, 158, 164, 164, 226, 226, 232, 232, 247, 247, 265, 265, 281, 281, 328, 328, 390, 390, 401, 401, 749, 749, 750, 750, 752, 752, 768, 768, 777, 777, 792, 792, 1036, 1036, 1037, 1037, 1224, 1224, 1320, 1320, 1531, 1531, 1548, 1548]}}, "density_of_states": {"bin_width_cm-1": 100, "percent_of_modes": [9, 17, 19, 8, 3, 0, 0, 22, 0, 0, 7, 0, 7, 1, 0, 7]}, "mean_frequency_cm-1": 571, "mean_frequency_by_element_cm-1": {"Pd": 190, "N": 920, "O": 518}, "debye_temperature_of_the_mean_frequency_K": 1095, "widest_gap_cm-1": 300, "branch_groups": [{"branches": 14, "range_cm-1": [0, 187], "kinetic_energy_percent": {"O": 65, "Pd": 24, "N": 10}}, {"branches": 10, "range_cm-1": [208, 298], "kinetic_energy_percent": {"O": 80, "Pd": 11}}, {"branches": 6, "range_cm-1": [322, 441], "kinetic_energy_percent": {"O": 69, "Pd": 24}}, {"branches": 6, "range_cm-1": [741, 754], "kinetic_energy_percent": {"N": 53, "O": 47}}, {"branches": 4, "range_cm-1": [765, 780], "kinetic_energy_percent": {"O": 95}}, {"branches": 2, "range_cm-1": [792, 798], "kinetic_energy_percent": {"O": 95}}, {"branches": 4, "range_cm-1": [1032, 1042], "kinetic_energy_percent": {"O": 93}}, {"branches": 4, "range_cm-1": [1190, 1324], "kinetic_energy_percent": {"N": 72, "O": 28}}, {"branches": 4, "range_cm-1": [1522, 1575], "kinetic_energy_percent": {"N": 65, "O": 35}}], "zero_point_energy_meV_per_atom": 106.2, "vibrational_free_energy_meV_per_atom": {"50 K": 106, "100 K": 104, "200 K": 95, "298 K": 80, "600 K": 5, "1000 K": -143}, "vibrational_entropy_J_per_K_mol_atoms": {"50 K": 1.7, "100 K": 5.3, "200 K": 11.9, "298 K": 17.3, "600 K": 29.8, "1000 K": 40.9}, "isochoric_heat_capacity_J_per_K_mol_atoms": {"50 K": 3.2, "100 K": 7.3, "200 K": 12.0, "298 K": 15.0, "600 K": 20.4, "1000 K": 22.9}, "isochoric_specific_heat_at_298_K_J_per_g_K": 0.587, "mean_on_site_force_constant_N_per_m": {"Pd": 351, "N": 901, "O": 403}, "rms_displacement_along_one_axis_at_298_K_Å": {"Pd": 0.109, "N": 0.115, "O": 0.135}, "rms_displacement_along_one_axis_at_0_K_Å": {"Pd": 0.039, "N": 0.054, "O": 0.065}, "rms_displacement_by_axis_at_298_K_Å": {"Pd": {"a": 0.125, "b": 0.108, "c": 0.092}, "N": {"a": 0.125, "b": 0.115, "c": 0.1}, "O": {"a": 0.14, "b": 0.142, "c": 0.121}}}, "ground_state": {"method": "r²SCAN+rVV10", "program": "dft", "energy_above_hull_meV_per_atom": 0, "magnetic_order": "none"}, "notes_on_the_results": {"notes": ["The zone's boundary is listed only where a wave doubles the cell. The softest mode there has 45% of its kinetic energy on Pd, 44% on O and 11% on N, and moves the atoms mostly along a. O moves furthest.", "The displacements are rough, since they rest on long waves that slide layers, chains or molecules past one another."]}, "run_times": {"this_property": ["r²SCAN+rVV10 single point, 132 runs: from 8 s (18 atoms, 128 k-points) to 38 s (36 atoms, 64 k-points) on 16 vCPUs (AMD EPYC), summing to 46 min.", "r²SCAN+rVV10 single point, 56 runs (72 atoms, 32 k-points): 22 to 71 s each on 16 vCPUs (AMD EPYC), summing to 41 min.", "r²SCAN DFPT permittivity and Born charges with their ground state (18 atoms, 72 k-points, further k-points of its own for the field's response): 14 s on 16 vCPUs (AMD EPYC).", "phonopy, phonon spectrum and thermal properties from given force constants (18 atoms): 7 s on 4 vCPUs (AMD EPYC).", "phonopy, phonon density of states from given force constants (18 atoms): 3 s on 4 vCPUs (AMD EPYC).", "phonopy, phonon dispersion from given force constants (18 atoms): 2 s on 4 vCPUs (AMD EPYC).", "Together these used 23 vCPU-hours."]}}